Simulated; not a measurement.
{"formula": "MgTi2Pd9", "space_group": "P4/mmm", "property": "orbital make-up of the electronic states", "method": {"name": "r²SCAN, with Löwdin's projections of the states", "program": "our DFT code", "known_error": "In our tests on 61 crystals, our DFT code and VASP agreed within 0.05 eV on a centre and 1 point on a share nine times in ten, but another choice of orbitals often changes a share by 10 to 60% of itself, and typically moves a centre by 0.1 eV, or by 0.3 for an early metal's d and 0.7 for a metal's p."}, "notes": ["Our DFT code projects the states on free atoms' orbitals, made orthogonal by Löwdin's method, and our own script averages over energy, so counts and shares are approximate.", "A shell's centre is the mean energy of the middle 80% of its filled states, over all its element's atoms, and its marks are the means around their 10% and 90% points. Its count includes its share of the bonds, so a formally empty shell has one too.", "Energies are from the Fermi level, and states are counted down to −12 eV, or −17 for Ti 3d. A shell may have gaps between its marks, so its centre is a mean and needn't be a level. Weight in a distant band can pull a mark far out, and the centre too.", "Densities of states are of both spins, and are converged to about 5%, except beside narrow peaks and in dips. Those at the Fermi level are averaged over about 0.1 eV, so beside a steep edge they take in its tail.", "The rest of the states lies in shells that aren't named, such as most elements' outer s, or in no orbital, as between the atoms. Most metals' empty p shells aren't projected on, so their neighbours' counts and shares take in part of that weight."], "values": {"filled_shells": {"Ti 3d": {"electrons_per_atom": 2.6, "centre_eV": -2.51, "lower_mark_eV": -4.8, "upper_mark_eV": -0.4}, "Pd 4d": {"electrons_per_atom": 9.3, "centre_eV": -2.92, "lower_mark_eV": -4.8, "upper_mark_eV": -1.0}}, "states_at_the_fermi_level_per_eV_per_atom": 0.57, "mean_states_per_eV_per_atom_in_ranges_from_the_fermi_level": {"−1.5 to 0 eV": 1.02, "−0.3 to 0 eV": 0.8, "0 to 0.3 eV": 0.33, "0 to 1.5 eV": 0.73}, "shares_at_the_fermi_level_percent": {"Pd 4d": 59, "Ti 3d": 20, "the rest": 21}, "states_at_the_fermi_level_per_eV_per_atom_of_its_element": {"Ti 3d": 0.68, "Pd 4d": 0.45}}, "structure": {"cell": {"a": 3.911, "c": 11.701}, "sites": [["Mg", "1a", 0, 0, 0], ["Ti", "2g", 0, 0, 0.3286], ["Pd", "1c", 0.5, 0.5, 0], ["Pd", "2e", 0, 0.5, 0.5], ["Pd", "2h", 0.5, 0.5, 0.3369], ["Pd", "4i", 0, 0.5, 0.1733]], "relaxed_in": "r²SCAN", "starting_structure": "a calculated one from the Alexandria database"}, "ground_state": {"method": "r²SCAN", "program": "our DFT code", "energy_above_hull_meV_per_atom": 0, "magnetic_order": "none"}, "notes_on_the_results": {"notes": ["Within 1.5 eV of the Fermi level the density of states, per eV and atom and averaged over about 0.1 eV, is highest (1.85) at +1.15 eV. Within 1.5 eV of the Fermi level it is lowest (0.083) at +0.65 eV."]}, "run_times": {"this_property": ["Our DFT code, r²SCAN single point with density of states (12 atoms, 243 k-points, 1,734-point k-mesh for the density of states): 24 s on 16 vCPUs (AMD EPYC)."]}}